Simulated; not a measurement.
{"formula": "MnNiSb", "space_group": "F-43m", "property": "Bader charges", "method": {"name": "r²SCAN, with Bader's analysis of the density", "program": "our DFT code", "known_error": "In our tests on over 100 crystals, our DFT code's and VASP's mean charges of an element differed by 0.01 e in the median, and by about 0.3 e at most, in perchlorates, where our DFT code's match a calculation with all the electrons."}, "notes": ["A Bader charge is not an oxidation state: in a salt it's usually smaller, and in an alloy it also counts how the atoms share the space.", "Our own script averages the atoms' charges, and gives any maximum of the density on a bond between two like atoms of a non-metal or metalloid to those atoms.", "Electrons between the atoms, as in an electride, count as an atom's unless the density has a maximum there.", "The values leave out spin–orbit coupling.", "The remaining notes are on the crystal's structure and ground state.", "r²SCAN can give a metal moments that are too large, or that the real one lacks, and can choose the wrong order.", "r²SCAN's large moments on Mn made several metals' volumes over 5% too large in our tests."], "caution": "The crystal's structure or ground state is in some doubt; see the notes after the results.", "structure": {"cell": {"a": 5.89}, "sites": [["Mn", "4a", 0, 0, 0], ["Ni", "4c", 0.25, 0.25, 0.25], ["Sb", "4b", 0.5, 0.5, 0.5]], "relaxed_in": "r²SCAN", "starting_structure": "a measured one from the Crystallography Open Database"}, "values": {"mean_charges_e": {"Mn": 0.78, "Ni": -0.61, "Sb": -0.18}, "mean_basin_volumes_Å3": {"Mn": 12.8, "Ni": 14.4, "Sb": 23.9}}, "ground_state": {"method": "r²SCAN", "program": "our DFT code", "energy_above_hull_meV_per_atom": 0, "magnetic_order": "ferromagnetic"}, "notes_on_the_results": {"notes": ["The remaining notes are on the crystal's structure and ground state.", "Learned potentials relaxed some other structures of this formula and put them higher, and DFT didn't calculate them, so one may still be lower."]}, "run_times": {"this_property": ["Our DFT code, r²SCAN single point with Bader charges (3 atoms, 16×16×16 k-mesh, spin-polarised): 19 s on 4 vCPUs (AMD EPYC)."]}}